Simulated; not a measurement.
{"formula": "Hf3TiO8", "space_group": "P-1", "property": "point defect", "of": {"defect": "Ti on Hf's site", "site": ["Hf", "2i", 0.2201, 0.794, 0.7704]}, "method": {"name": "HSE06 supercell at one k-point, with the atoms relaxed from where r²SCAN left them after a search in PBEsol, and corrected for its size, with r²SCAN's changes of energy in a larger supercell of 192 atoms", "program": "VASP 6.6.1, with our DFT code for the band gap and the permittivities, and pydefect 0.10.1 for the correction", "known_error": "This sort of defect wasn't checked systematically, but donors' levels deeper than 0.1 eV were 0.3 eV from measured ones on average, and anion vacancies' 0.5 eV; those tests had no larger supercell and no relaxation in the hybrid."}, "notes": ["Where Ti has a partly filled d or f shell, its levels are less sure, since its starting structures and spins come from semilocal functionals, and a hybrid too can misplace such a shell.", "An electron that might trap itself beside it wasn't sought. This Ti has no valence electron left to give once the defect's charge is 0, so at +2 the further holes are on the host's atoms. Only the nearest neighbours are listed, so longer bonds may be left out. An element's sites are numbered in the order in which the structure lists them.", "The remaining notes are on the crystal's structure and ground state.", "In a wide-gap oxide of Ti, V, Nb, Ta, Mo or W, the gap in r²SCAN is typically 0 to 15% below the measured edge of absorption, by our tests."], "caution": "Some of these results are doubtful; see the notes after them.", "structure": {"cell": {"a": 5.044, "b": 5.26, "c": 10.203, "alpha": 90.66, "beta": 90.83, "gamma": 99.17}, "sites": [["Hf", "2i", 0.2154, 0.2859, 0.4804], ["Hf", "2i", 0.2183, 0.2916, 0.9786], ["Hf", "2i", 0.2201, 0.794, 0.7704], ["Ti", "2i", 0.2484, 0.7938, 0.2731], ["O", "2i", 0.0391, 0.0346, 0.6243], ["O", "2i", 0.0505, 0.0217, 0.1219], ["O", "2i", 0.0613, 0.533, 0.6248], ["O", "2i", 0.0633, 0.5293, 0.1342], ["O", "2i", 0.4273, 0.6471, 0.407], ["O", "2i", 0.426, 0.6567, 0.9168], ["O", "2i", 0.4337, 0.137, 0.3383], ["O", "2i", 0.4449, 0.16, 0.8323]], "relaxed_in": "r²SCAN", "starting_structure": "an ordered model of a disordered alloy, made by putting other elements into a structure from the Materials Project or the Crystallography Open Database and relaxing it with the learned potential PET-OMat"}, "values": {"host_band_gap_eV": 4.67, "stable_charges": null, "transition_levels": [{"charges": "+2/0", "above_valence_band_eV": null, "below_conduction_band_eV": null}, {"charges": "0/-1", "above_valence_band_eV": 3.81, "below_conduction_band_eV": 0.85}]}, "ground_state": {"method": "r²SCAN", "program": "our DFT code", "energy_above_hull_meV_per_atom": 27, "magnetic_order": "none"}, "notes_on_the_results": {"notes": ["Charges from +2 to −2 were calculated, in a supercell of 96 atoms whose images lie 10.5 Å apart. There, at one mean-value k-point, away from Γ, VASP relaxed 133 defect structures with PBEsol, and then, with r²SCAN, the best at each charge that the defect held. A relaxation stops, often at its first step in the second functional, once it is predicted to gain under 4 meV more in the first or 8 meV in the second, and that gain is counted. One that runs out of steps may have up to 50 meV left. The size correction (after Kumagai and Oba) uses a static permittivity of 18 to 30 by axis. Each of three sites of Hf had its own search through the charges. The numbers here are for the site Hf3, on which the defect costs least in r²SCAN, to within 0.1 eV, in mid-gap.", "VASP then relaxed the perfect cell and four of the defect's structures in HSE06, on the same lattice. The perfect cell's atoms moved by up to 0.02 Å, which gained 0.06 eV, and the defect's structures were given the same moves beforehand. The valence-band top is the perfect cell's highest level, moved by r²SCAN's step from its k-point to the true top. The gap of 4.67 eV is HSE06's by our DFT code on r²SCAN's structure, plus the 0.08 eV by which relaxing widened it at the cell's k-point. These values leave out spin–orbit coupling, which hardly changes the ground state's gap.", "The study in r²SCAN has these doubts. At a charge of +2, but for the move of the valence-band top to HSE06's, holes are bound hardly more deeply than in the perfect crystal, if at all, and may lie on the host. So that charge isn't counted. The charge +1 misses being stable by 0.21 eV. But its hole is taken to move with the valence-band top from r²SCAN to HSE06, which adds 0.67 eV, while those at +2 aren't, in much the same structure. So it may be stable, and its energy and levels aren't settled. Whether a charge more positive than 0 is stable isn't known, since that turns on an energy that this method can't give. The hybrid started only from its structures, so a level beside a charge of +2 isn't settled here either.", "With r²SCAN, VASP also relaxed the states that are stable or nearly so in a larger supercell, of 192 atoms whose images lie 13.4 Å apart, and corrected them likewise. That changed their energies by +0.07 eV at +2, +0.01 eV at +1 and 0.00 eV at 0. HSE06 wasn't run in that cell, and its energies at those charges are given the same changes.", "As the Fermi level rises through the gap, the defect's charge seems to go from +2 to 0, then −1. (+2/0) isn't settled, and came out 0.90 eV above the valence-band top and 3.77 eV below the conduction-band bottom. It takes more than one electron at once (negative U), and there the charge +1 lies 0.47 eV higher. (0/−1) lies 3.81 eV above the valence-band top and 0.85 eV below the conduction-band bottom.", "Counting from the valence-band top, the study from r²SCAN's energies, in HSE06's gap of 4.59 eV on r²SCAN's structure, has (+2/0) at 0.67 eV. Not all of that study's levels are settled.", "At a charge of 0, it has 7 O at 1.86 to 2.36 Å, where Hf had 7 O at 2.01 to 2.28 Å. At a charge of −1, with one unpaired electron and 93% of the atoms' spin on one Ti, it has 7 O at 1.99 to 2.39 Å, where Hf had 7 O at 2.01 to 2.28 Å. At a charge of +2, it has 6 O at 1.81 to 2.14 Å, where Hf had 7 O at 2.01 to 2.28 Å (of which 1 O is now 2.48 Å away), and 2 O atoms have moved 0.7 to 0.8 Å off their sites, and two O have formed a bond of 1.45 Å.", "The defect's own relaxation in HSE06 gained 0.05 eV at +2, 0.03 eV at +1, 0.01 eV at 0 and 0.36 eV at −1.", "The following capture's numbers are only for information, and aren't settled, since one of its two states isn't counted as stable. At a charge of +2 the defect can capture an electron from the conduction-band bottom, which frees 3.30 eV. The atoms then move, by 5.6 amu^½ Å in mass-weighted distance, and give 2.84 eV to phonons, so the emission peaks at 0.46 eV. Of that relaxation, 0.24 eV is the correction for the cell's size, mostly for the ions' polarisation beyond it. The motion and its forces are only those within the cell. By the forces that set off that motion, the phonons' mean energy is 41 meV, and so the Huang–Rhys factor is 69. That makes the band 0.80 eV wide at half its height in the cold, and 0.99 eV at 300 K. The two states' parabolas cross 0.02 eV up, which is the classical barrier to capture without light. Any error in HSE06's gap passes into these energies. This capture is at the level (+2/+1), 1.37 eV above the valence-band top and 3.30 eV below the conduction-band bottom. That isn't among the levels above, since the state at a charge of +1 misses being stable by 0.47 eV where it comes nearest. In that state, with one unpaired electron and 63% of the atoms' spin on one O, it has 7 O at 1.82 to 2.40 Å, where Hf had 7 O at 2.01 to 2.28 Å.", "The levels on the other sites are only for information, and are from r²SCAN's energies in the first supercell, counted from HSE06's valence-band top. On Hf1 it costs 0.15 eV more in mid-gap, and has (+2/0) at 0.85 eV; (0/−1) at 3.69 eV. On Hf2 it costs 0.21 eV more in mid-gap, and has (+2/0) at 0.68 eV; (0/−1) at 3.73 eV.", "The study in r²SCAN doesn't count a charge of −1, since a carrier is too loosely held there. By that study one electron traps itself in the perfect crystal, and gains 0.73 eV. So the last electron may belong or pass to the host, and that charge may not be stable. In such a compound of Ti, HSE06's gap may be too wide as well as too narrow, and the levels' depths err with it."]}, "run_times": {"this_property": ["Our DFT code, r²SCAN single point (24 atoms, 40 k-points): 21 s on 4 vCPUs (Intel Xeon 6975P-C).", "Our DFT code, HSE06 single point with band energies (24 atoms, 18 k-points, bands at 7 k-points): 2.8 min on 16 vCPUs (AMD EPYC).", "Our DFT code, r²SCAN single point with band energies (24 atoms, 72 k-points, bands at 4 k-points): 32 s on 4 vCPUs (Intel Xeon 6975P-C).", "Our DFT code, r²SCAN DFPT Γ-point phonons, permittivity and Born charges with their ground state (24 atoms, 40 k-points, further k-points of its own for the field's response): 3.3 min on 16 vCPUs (Intel Xeon).", "pydefect, finite-size charge corrections, 158 runs: 2 to 9 s each on 4 vCPUs, summing to 7.9 min.", "Its runs, timed or not, include those on the perfect crystal, and the semilocal search for the defect's structures."]}}